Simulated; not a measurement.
{"formula": "Pd3PtGa", "space_group": "Pnma", "property": "Bader charges", "method": {"name": "r²SCAN, with Bader's analysis of the density", "program": "our DFT code", "known_error": "In our tests on over 100 crystals, our DFT code's and VASP's mean charges of an element differed by 0.01 e in the median, and by about 0.3 e at most, in perchlorates, where our DFT code's match a calculation with all the electrons."}, "notes": ["Sites are numbered by element in the order of the structure's list, and are given only where an element's atoms differ by 0.05 e or more.", "A Bader charge is not an oxidation state: in a salt it's usually smaller, and in an alloy it also counts how the atoms share the space.", "Our own script averages the atoms' charges, and gives any maximum of the density on a bond between two like atoms of a non-metal or metalloid to those atoms.", "Electrons between the atoms, as in an electride, count as an atom's unless the density has a maximum there.", "The values leave out spin–orbit coupling."], "caution": "The crystal's structure or ground state is in some doubt; see the notes after the results.", "structure": {"cell": {"a": 5.414, "b": 4.151, "c": 13.217}, "sites": [["Pd", "4c", 0.1285, 0.25, 0.0352], ["Pd", "4c", 0.1935, 0.25, 0.6492], ["Pd", "4c", -0.0049, 0.25, 0.2325], ["Pt", "4c", 0.1225, 0.25, 0.4359], ["Ga", "4c", 0.2069, 0.25, 0.8449]], "relaxed_in": "r²SCAN", "starting_structure": "a calculated one from the Alexandria database"}, "values": {"mean_charges_e": {"Pd": -0.13, "Pt": -0.41, "Ga": 0.79}, "charges_of_unlike_sites_e": {"Pd1": -0.06, "Pd2": -0.16, "Pd3": -0.16}, "mean_basin_volumes_Å3": {"Pd": 15.3, "Pt": 17.5, "Ga": 11.0}}, "ground_state": {"method": "r²SCAN", "program": "our DFT code", "energy_above_hull_meV_per_atom": 31, "magnetic_order": "none"}, "notes_on_the_results": {"notes": ["The remaining notes are on the crystal's structure and ground state.", "The crystal's relaxation moved far from the starting structure."]}, "run_times": {"this_property": ["Our DFT code, r²SCAN single point with Bader charges (20 atoms, 300 k-points): 44 s on 16 vCPUs (Intel Xeon)."]}}